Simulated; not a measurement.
{"formula": "CuGeON", "space_group": "Pmc2_1", "property": "infrared spectrum", "method": {"name": "r²SCAN, from the harmonic vibrations at Γ and the Born charges", "program": "dft", "known_error": "In our tests of r²SCAN on 200 measured infrared and Raman lines of 41 crystals, half of the frequencies were within 1.6% and nine in ten within 7%, soft ones worst, but no intensity was compared with a measurement."}, "notes": ["By symmetry, the optical modes are 4A2, seen in Raman spectra alone; and 7A1 + 3B1 + 7B2, seen in both Raman and infrared spectra.", "Only a few kinds of bond are examined in naming a mode's motion, so it may also stretch others.", "The lines are at their harmonic, transverse frequencies. Stability away from Γ wasn't calculated. Intensities are areas, averaged over directions and for a mole of the formula as it's written. A relative one has the largest as 100, and is null where symmetry forbids the line. Brackets give the direction of the field that is absorbed. Only the main shares of the kinetic energy are given.", "The remaining notes are on the crystal's structure and ground state.", "r²SCAN puts Cu's and Ag's filled d levels too high, so such a compound's gap is typically 0.6 to 1.1 eV too narrow, and can close."], "structure": {"cell": {"a": 3.066, "b": 6.745, "c": 5.1}, "sites": [["Cu", "2a", 0, 0.0112, 0], ["Ge", "2b", 0.5, 0.3512, 0.3187], ["O", "2b", 0.5, 0.4207, 0.6531], ["N", "2a", 0, 0.2054, 0.2626]], "relaxed_in": "r²SCAN", "starting_structure": "a calculated one from the Open Quantum Materials Database"}, "values": {"infrared_active_lines": 17, "strongest_line_cm-1": 740, "its_intensity_km_per_mol": 662, "total_intensity_km_per_mol": 2409, "highest_polar_longitudinal_frequency_cm-1": 951, "lines": [{"frequency_cm-1": 92, "symmetry": "A1 (∥ c)", "relative_intensity": 0, "raman_active": true, "kinetic_energy": "Cu 74%, Ge 21%"}, {"frequency_cm-1": 110, "symmetry": "A2", "relative_intensity": null, "raman_active": true, "kinetic_energy": "Ge 70%, O 18%"}, {"frequency_cm-1": 118, "symmetry": "A2", "relative_intensity": null, "raman_active": true, "kinetic_energy": "Cu 89%"}, {"frequency_cm-1": 147, "symmetry": "A2", "relative_intensity": null, "raman_active": true, "kinetic_energy": "O 76%"}, {"frequency_cm-1": 155, "symmetry": "B1 (∥ a)", "relative_intensity": 0, "raman_active": true, "kinetic_energy": "Cu 61%, Ge 28%"}, {"frequency_cm-1": 166, "symmetry": "B2 (∥ b)", "relative_intensity": 0, "raman_active": true, "kinetic_energy": "Cu 83%"}, {"frequency_cm-1": 192, "symmetry": "B1 (∥ a)", "relative_intensity": 23, "raman_active": true, "kinetic_energy": "O 82%, Ge 16%"}, {"frequency_cm-1": 194, "symmetry": "A1 (∥ c)", "relative_intensity": 0, "raman_active": true, "kinetic_energy": "Cu 58%, Ge 15%"}, {"frequency_cm-1": 247, "symmetry": "A1 (∥ c)", "relative_intensity": 4, "raman_active": true, "kinetic_energy": "Ge 60%, O 25%"}, {"frequency_cm-1": 278, "symmetry": "B2 (∥ b)", "relative_intensity": 2, "raman_active": true, "kinetic_energy": "Ge 56%, O 23%, Cu 18%"}, {"frequency_cm-1": 314, "symmetry": "B2 (∥ b)", "relative_intensity": 3, "raman_active": true, "kinetic_energy": "Cu 51%, Ge 41%"}, {"frequency_cm-1": 444, "symmetry": "A1 (∥ c)", "relative_intensity": 7, "raman_active": true, "kinetic_energy": "O 55%, Ge 41%"}, {"frequency_cm-1": 520, "symmetry": "B2 (∥ b)", "relative_intensity": 10, "raman_active": true, "kinetic_energy": "O 56%, N 25%, Ge 18%"}, {"frequency_cm-1": 536, "symmetry": "B2 (∥ b)", "relative_intensity": 8, "raman_active": true, "kinetic_energy": "N 68%, Ge 18%"}, {"frequency_cm-1": 569, "symmetry": "A1 (∥ c)", "relative_intensity": 36, "raman_active": true, "kinetic_energy": "N 77%, Cu 18%"}, {"frequency_cm-1": 710, "symmetry": "A2", "relative_intensity": null, "raman_active": true, "kinetic_energy": "N 86%", "motion": "stretches Ge–N"}, {"frequency_cm-1": 733, "symmetry": "B2 (∥ b)", "relative_intensity": 64, "raman_active": true, "kinetic_energy": "N 84%", "motion": "stretches Ge–N"}, {"frequency_cm-1": 740, "symmetry": "B1 (∥ a)", "relative_intensity": 100, "raman_active": true, "kinetic_energy": "N 87%", "motion": "stretches Ge–N"}, {"frequency_cm-1": 764, "symmetry": "A1 (∥ c)", "relative_intensity": 10, "raman_active": true, "kinetic_energy": "N 89%", "motion": "stretches Ge–N"}, {"frequency_cm-1": 824, "symmetry": "A1 (∥ c)", "relative_intensity": 53, "raman_active": true, "kinetic_energy": "O 86%", "motion": "stretches Ge–O"}, {"frequency_cm-1": 903, "symmetry": "B2 (∥ b)", "relative_intensity": 45, "raman_active": true, "kinetic_energy": "O 90%", "motion": "stretches Ge–O"}]}, "ground_state": {"method": "r²SCAN", "program": "dft", "energy_above_hull_meV_per_atom": 102, "magnetic_order": "none"}, "notes_on_the_results": {"notes": ["The Born charges, as means over directions and each element's atoms, are 0.58 for Cu, 3.51 for Ge, −2.11 for O and −1.98 for N. A line's dipole needn't follow from the mean Born charges, since their principal values run from 0.37 to 0.97 for Cu, from −3.54 to −1.38 for O and from −2.71 to −1.36 for N."]}, "run_times": {"this_property": ["r²SCAN DFPT Γ-point phonons, permittivity and Born charges with their ground state (8 atoms, 144 k-points, further k-points of its own for the field's response): 44 s on 16 vCPUs (AMD EPYC)."]}}